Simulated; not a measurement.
{"series": "Wet etching by H₂SO₄, with 3 further water molecules: Si–OSiH₃, with OH or F on the centre", "what_changes": "the number of F groups on the centre", "about": "These values are gathered from the members' own records, and the series may have further members that aren't given here. A pair of members is compared in the methods that have both. The methods disagree on it if two put it in opposite orders, each by more than any stated margin, and it's otherwise too close to tell if one is within that margin. Signs are counted likewise. A percentage is null where the mean size is within the margin. Agreement between methods doesn't show that they're right.", "quantities": [{"quantity": "the free-energy barrier at 25 °C, in kJ/mol, as the largest rise from the separate reactants, their complex or an intermediate", "methods_and_checks": ["Each cluster is a free molecule, whose name gives the bond that breaks after a dash, or as atoms 1 and 2 of its SMILES, and one step's rate isn't a film's etch rate. The functionals' values are def2-TZVPD single points by PySCF 2.15.1, in SMD water unless another continuum is named, on B3LYP-D4's structures, which a learned potential proposed, and with B3LYP-D4's vibrations. Any CCSD(T) is Psi4 1.11's DLPNO, with MP2's correction to the basis limit and ωB97M-V's solvation. The separate reactants are the cluster alone, and the etchant with its waters, each at 1 mol/L but for water, which is pure. Every method's barrier is along the path whose top is the lowest found by ωB97M-V, though it may start from a minimum beside that path, and every method's highest free energy is on that same path, which needn't be the lowest by the other methods. These calculations missed their check against measurements. ωB97M-V's barriers are 13 kJ/mol (17%) off on average for molecules in water, and order 49 of 53 clearly different pairs rightly, but its differences are about as far off as the measured ones are large. Against films' etch rates it's 27 kJ/mol (30%) off for Si, Ge and their compounds, and 44 (54%) too low for metals' oxides. It orders only 24 of 35 clear pairs of films rightly, and wrongly makes nitride faster than silica in dilute HF, and Ge slower than Si in H₂O₂.", "The etchant's parts start together, and the cost of bringing them together from a dilute bath is left out."], "members": [{"member": "Si(OH)₃–OSiH₃", "note": "Associative. Its zero leaves out the coming together of HSO₄⁻ and H₃O⁺ from a dilute bath, whose free energy is +21 kJ/mol by ωB97M-V at 1 mol/L, from three waters round each.", "ωB97M-V": 65.8, "PBE0-D3(BJ)": 69.2, "r²SCAN-D4": 66.5, "LC-ωPBE-D3(BJ)": 69.9, "ωB97M-V in C-PCM": 65.0}, {"member": "Si(OH)₂F–OSiH₃", "note": "Associative. Its zero leaves out the coming together of HSO₄⁻ and H₃O⁺ from a dilute bath, whose free energy is +21 kJ/mol by ωB97M-V at 1 mol/L, from three waters round each.", "ωB97M-V": 71.1, "PBE0-D3(BJ)": 71.0, "r²SCAN-D4": 67.2, "LC-ωPBE-D3(BJ)": 71.7, "ωB97M-V in C-PCM": 76.1}, {"member": "Si(OH)F₂–OSiH₃", "note": "Associative. Its zero leaves out the coming together of HSO₄⁻ and H₃O⁺ from a dilute bath, whose free energy is +21 kJ/mol by ωB97M-V at 1 mol/L, from three waters round each.", "ωB97M-V": 69.5, "PBE0-D3(BJ)": 73.1, "r²SCAN-D4": 67.8, "LC-ωPBE-D3(BJ)": 75.2, "ωB97M-V in C-PCM": 70.0}, {"member": "SiF₃–OSiH₃", "note": "Associative. Its zero leaves out the coming together of HSO₄⁻ and H₃O⁺ from a dilute bath, whose free energy is +21 kJ/mol by ωB97M-V at 1 mol/L, from three waters round each.", "ωB97M-V": 65.6, "PBE0-D3(BJ)": 68.4, "r²SCAN-D4": 62.9, "LC-ωPBE-D3(BJ)": 69.8, "ωB97M-V in C-PCM": 67.0}], "agreement": {"margin": 4.0, "all methods": {"on_each_member's_sign": {"agree": 4, "disagree": 0}, "on_each_pair's_order": {"agree": 0, "disagree": 0, "too_close_to_tell": 6}}, "PBE0-D3(BJ) against ωB97M-V": {"on_each_member's_sign": {"agree": 4, "disagree": 0}, "on_each_pair's_order": {"agree": 0, "disagree": 0, "too_close_to_tell": 6}, "mean_difference": 2.43, "mean_absolute_difference_as_percent_of_the_mean_size": 3.6, "mean_absolute_difference_in_changes_between_members_as_percent_of_their_mean_size": null}, "r²SCAN-D4 against ωB97M-V": {"on_each_member's_sign": {"agree": 4, "disagree": 0}, "on_each_pair's_order": {"agree": 1, "disagree": 0, "too_close_to_tell": 5}, "mean_difference": -1.9, "mean_absolute_difference_as_percent_of_the_mean_size": 3.3, "mean_absolute_difference_in_changes_between_members_as_percent_of_their_mean_size": null}, "LC-ωPBE-D3(BJ) against ωB97M-V": {"on_each_member's_sign": {"agree": 4, "disagree": 0}, "on_each_pair's_order": {"agree": 0, "disagree": 0, "too_close_to_tell": 6}, "mean_difference": 3.65, "mean_absolute_difference_as_percent_of_the_mean_size": 5.4, "mean_absolute_difference_in_changes_between_members_as_percent_of_their_mean_size": null}, "ωB97M-V in C-PCM against ωB97M-V": {"on_each_member's_sign": {"agree": 4, "disagree": 0}, "on_each_pair's_order": {"agree": 2, "disagree": 0, "too_close_to_tell": 4}, "mean_difference": 1.53, "mean_absolute_difference_as_percent_of_the_mean_size": 2.8, "mean_absolute_difference_in_changes_between_members_as_percent_of_their_mean_size": null}}}, {"quantity": "the path's highest free energy above the separate reactants at 25 °C, in kJ/mol", "methods_and_checks": ["Each cluster is a free molecule, whose name gives the bond that breaks after a dash, or as atoms 1 and 2 of its SMILES, and one step's rate isn't a film's etch rate. The functionals' values are def2-TZVPD single points by PySCF 2.15.1, in SMD water unless another continuum is named, on B3LYP-D4's structures, which a learned potential proposed, and with B3LYP-D4's vibrations. Any CCSD(T) is Psi4 1.11's DLPNO, with MP2's correction to the basis limit and ωB97M-V's solvation. The separate reactants are the cluster alone, and the etchant with its waters, each at 1 mol/L but for water, which is pure. Every method's barrier is along the path whose top is the lowest found by ωB97M-V, though it may start from a minimum beside that path, and every method's highest free energy is on that same path, which needn't be the lowest by the other methods. These calculations missed their check against measurements. ωB97M-V's barriers are 13 kJ/mol (17%) off on average for molecules in water, and order 49 of 53 clearly different pairs rightly, but its differences are about as far off as the measured ones are large. Against films' etch rates it's 27 kJ/mol (30%) off for Si, Ge and their compounds, and 44 (54%) too low for metals' oxides. It orders only 24 of 35 clear pairs of films rightly, and wrongly makes nitride faster than silica in dilute HF, and Ge slower than Si in H₂O₂.", "The etchant's parts start together, and the cost of bringing them together from a dilute bath is left out."], "members": [{"member": "Si(OH)₃–OSiH₃", "ωB97M-V": 65.8, "PBE0-D3(BJ)": 69.2, "r²SCAN-D4": 66.5, "LC-ωPBE-D3(BJ)": 69.9, "ωB97M-V in C-PCM": 65.0}, {"member": "Si(OH)₂F–OSiH₃", "ωB97M-V": 71.1, "PBE0-D3(BJ)": 71.0, "r²SCAN-D4": 67.2, "LC-ωPBE-D3(BJ)": 71.7, "ωB97M-V in C-PCM": 76.1}, {"member": "Si(OH)F₂–OSiH₃", "ωB97M-V": 69.5, "PBE0-D3(BJ)": 73.1, "r²SCAN-D4": 67.8, "LC-ωPBE-D3(BJ)": 75.2, "ωB97M-V in C-PCM": 70.0}, {"member": "SiF₃–OSiH₃", "ωB97M-V": 65.6, "PBE0-D3(BJ)": 68.4, "r²SCAN-D4": 62.9, "LC-ωPBE-D3(BJ)": 69.8, "ωB97M-V in C-PCM": 67.0}], "agreement": {"margin": 4.0, "all methods": {"on_each_member's_sign": {"agree": 4, "disagree": 0}, "on_each_pair's_order": {"agree": 0, "disagree": 0, "too_close_to_tell": 6}}, "PBE0-D3(BJ) against ωB97M-V": {"on_each_member's_sign": {"agree": 4, "disagree": 0}, "on_each_pair's_order": {"agree": 0, "disagree": 0, "too_close_to_tell": 6}, "mean_difference": 2.43, "mean_absolute_difference_as_percent_of_the_mean_size": 3.6, "mean_absolute_difference_in_changes_between_members_as_percent_of_their_mean_size": null}, "r²SCAN-D4 against ωB97M-V": {"on_each_member's_sign": {"agree": 4, "disagree": 0}, "on_each_pair's_order": {"agree": 1, "disagree": 0, "too_close_to_tell": 5}, "mean_difference": -1.9, "mean_absolute_difference_as_percent_of_the_mean_size": 3.3, "mean_absolute_difference_in_changes_between_members_as_percent_of_their_mean_size": null}, "LC-ωPBE-D3(BJ) against ωB97M-V": {"on_each_member's_sign": {"agree": 4, "disagree": 0}, "on_each_pair's_order": {"agree": 0, "disagree": 0, "too_close_to_tell": 6}, "mean_difference": 3.65, "mean_absolute_difference_as_percent_of_the_mean_size": 5.4, "mean_absolute_difference_in_changes_between_members_as_percent_of_their_mean_size": null}, "ωB97M-V in C-PCM against ωB97M-V": {"on_each_member's_sign": {"agree": 4, "disagree": 0}, "on_each_pair's_order": {"agree": 2, "disagree": 0, "too_close_to_tell": 4}, "mean_difference": 1.53, "mean_absolute_difference_as_percent_of_the_mean_size": 2.8, "mean_absolute_difference_in_changes_between_members_as_percent_of_their_mean_size": null}}}, {"quantity": "the free energy of the whole reaction with the neutral reagent, between separate molecules with no explicit water at 25 °C, in kJ/mol", "methods_and_checks": ["Each cluster is a free molecule, whose name gives the bond that breaks after a dash, or as atoms 1 and 2 of its SMILES, and one step's rate isn't a film's etch rate. The functionals' values are def2-TZVPD single points by PySCF 2.15.1, in SMD water unless another continuum is named, on B3LYP-D4's structures, which a learned potential proposed, and with B3LYP-D4's vibrations. Any CCSD(T) is Psi4 1.11's DLPNO, with MP2's correction to the basis limit and ωB97M-V's solvation. The separate reactants are the cluster alone, and the etchant with its waters, each at 1 mol/L but for water, which is pure.", "Against eight measured equilibria, ωB97M-V's net reactions are 28 kJ/mol (109%) too favourable for the four in which HF replaces a borate's OH, and 6 (47%) off on average for the rest."], "members": [{"member": "Si(OH)₃–OSiH₃", "ωB97M-V": 19.1, "PBE0-D3(BJ)": 19.3, "r²SCAN-D4": 19.0, "LC-ωPBE-D3(BJ)": 19.5, "CCSD(T)": 20.1, "ωB97M-V in C-PCM": 19.7}, {"member": "Si(OH)₂F–OSiH₃", "ωB97M-V": 29.2, "PBE0-D3(BJ)": 29.4, "r²SCAN-D4": 28.7, "LC-ωPBE-D3(BJ)": 29.4, "CCSD(T)": 30.2, "ωB97M-V in C-PCM": 29.9}, {"member": "Si(OH)F₂–OSiH₃", "ωB97M-V": 39.0, "PBE0-D3(BJ)": 39.7, "r²SCAN-D4": 38.1, "LC-ωPBE-D3(BJ)": 40.2, "CCSD(T)": 40.1, "ωB97M-V in C-PCM": 39.0}, {"member": "SiF₃–OSiH₃", "ωB97M-V": 51.1, "PBE0-D3(BJ)": 51.5, "r²SCAN-D4": 49.2, "LC-ωPBE-D3(BJ)": 52.9, "CCSD(T)": 52.2, "ωB97M-V in C-PCM": 50.3}], "agreement": {"margin": 4.0, "all methods": {"on_each_member's_sign": {"agree": 4, "disagree": 0}, "on_each_pair's_order": {"agree": 6, "disagree": 0}}, "PBE0-D3(BJ) against ωB97M-V": {"on_each_member's_sign": {"agree": 4, "disagree": 0}, "on_each_pair's_order": {"agree": 6, "disagree": 0}, "mean_difference": 0.375, "mean_absolute_difference_as_percent_of_the_mean_size": 1.1, "mean_absolute_difference_in_changes_between_members_as_percent_of_their_mean_size": 1.6}, "r²SCAN-D4 against ωB97M-V": {"on_each_member's_sign": {"agree": 4, "disagree": 0}, "on_each_pair's_order": {"agree": 6, "disagree": 0}, "mean_difference": -0.85, "mean_absolute_difference_as_percent_of_the_mean_size": 2.5, "mean_absolute_difference_in_changes_between_members_as_percent_of_their_mean_size": 5.5}, "LC-ωPBE-D3(BJ) against ωB97M-V": {"on_each_member's_sign": {"agree": 4, "disagree": 0}, "on_each_pair's_order": {"agree": 6, "disagree": 0}, "mean_difference": 0.9, "mean_absolute_difference_as_percent_of_the_mean_size": 2.6, "mean_absolute_difference_in_changes_between_members_as_percent_of_their_mean_size": 5.3}, "CCSD(T) against ωB97M-V": {"on_each_member's_sign": {"agree": 4, "disagree": 0}, "on_each_pair's_order": {"agree": 6, "disagree": 0}, "mean_difference": 1.05, "mean_absolute_difference_as_percent_of_the_mean_size": 3.0, "mean_absolute_difference_in_changes_between_members_as_percent_of_their_mean_size": 0.4}, "ωB97M-V in C-PCM against ωB97M-V": {"on_each_member's_sign": {"agree": 4, "disagree": 0}, "on_each_pair's_order": {"agree": 6, "disagree": 0}, "mean_difference": 0.125, "mean_absolute_difference_as_percent_of_the_mean_size": 1.5, "mean_absolute_difference_in_changes_between_members_as_percent_of_their_mean_size": 4.8}}}]}